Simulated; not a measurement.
{"formula": "Cu2ZnSnSe4", "space_group": "I-42m", "property": "a first look at the phonon spectrum and its stability", "method": {"name": "harmonic phonons in a learned potential, starting from the crystal as relaxed in r²SCAN", "program": "the learned potential PET-OMat", "settings": {"potential": "PET-OMat"}, "run_in": "PET-OMat", "by_quantity": ["standard entropy: PET-OMat, harmonic, on a structure that the potential relaxed and DFT didn't, at 298 K", "heat capacity: PET-OMat, harmonic, at constant volume, on a structure that the potential relaxed and DFT didn't, at 298 K", "highest phonon at Γ without LO–TO splitting: PET-OMat, harmonic, on a structure that the potential relaxed and DFT didn't"], "in_general": "The potential, and not DFT, relaxes the crystal. Force constants come from moving each atom in a supercell. A potential has no electric fields or spins, so the LO–TO splitting is missing. In PET-MAD, 14 of 217 non-magnetic crystals known at room temperature have imaginary modes, and nine in ten of the stable ones' entropies lie within 8% of measured ones (CRC Handbook; Robie and Hemingway, 1995). The potential gives the forces, and no DFT is run. Our own scripts relax the crystal, and find the force constants and frequencies at the calculated wavevectors. phonopy interpolates, and the scripts sum over its modes."}, "notes": ["Dispersion: every mode's frequency in cm⁻¹ along three lines from Γ, in the reciprocal axes of the conventional cell, up to the wave that doubles the primitive cell. A point with * is interpolated."], "values": {"has_no_imaginary_phonon_by_a_learned_potential": true, "lowest_optical_phonon_at_Γ_(negative_if_imaginary)_by_a_learned_potential_in_cm⁻¹": 56, "highest_phonon_at_Γ_without_the_LO_shift_by_a_learned_potential_in_cm⁻¹": 214, "lowest_phonon_among_the_waves_that_double_the_cell_(negative_if_imaginary)_by_a_learned_potential_in_cm⁻¹": 43, "most_imaginary_phonon_(negative_or_0_if_there_is_none)_by_a_learned_potential_in_cm⁻¹": 0, "top_of_the_phonon_spectrum_by_a_learned_potential_in_cm⁻¹": 228, "mean_phonon_frequency_by_a_learned_potential_in_cm⁻¹": 134, "ratio_of_the_lowest_phonon_gap's_upper_edge_to_its_lower_(1_if_there_is_no_gap)_by_a_learned_potential": 1.05, "zero-point_energy_by_a_learned_potential_in_meV_per_atom": 25.0, "vibrational_entropy_at_298_K_by_a_learned_potential_in_J/(K·mol_of_atoms)": 39.6, "harmonic_heat_capacity_at_298_K_by_a_learned_potential_in_J/(K·mol_of_atoms)": 23.9}, "structure": {"cell": {"a": 5.689, "c": 11.422}, "sites": [["Cu", "4d", 0, 0.5, 0.25], ["Zn", "2a", 0, 0, 0], ["Sn", "2b", 0, 0, 0.5], ["Se", "8i", 0.2411, 0.2411, 0.1342]], "relaxed_in": "r²SCAN", "starting_structure": "a calculated one from the Materials Project"}, "notes_on_the_results": {"notes": ["Harmonic phonons in the learned potential PET-OMat, which learned PBE, from moving each atom in a supercell at least 16 Å across. The potential itself relaxed the crystal, to 23.86 Å³ per atom, and every value here is for that structure, which DFT didn't relax.", "Stability: no mode is imaginary at the wavevectors that were calculated, and the interpolation finds none between them, though it can miss a weak instability to a uniform strain.", "At Γ the optical modes are at 56 (×2), 60, 73, 82 (×2), 140, 147 (×2), 162, 165, 177, 177 (×2), 186 (×2), 191, 202 (×2), 204 and 214 cm⁻¹. The whole spectrum's top is 228 cm⁻¹.", "On the zone's boundary, where a wave doubles the cell, the lowest mode at each point is 43 cm⁻¹ at q = (1/2, 1/2, 0), 46 cm⁻¹ at q = (0, 0, 1) and 49 cm⁻¹ at q = (1/2, 0, 1/2). The softest has 53% of its kinetic energy on Cu and 47% on Se, and moves the atoms mostly perpendicular to c. Cu moves furthest. Here q is in the reciprocal axes of the conventional cell.", "Branches, with each element's share of their kinetic energy: 12 from 0 to 154 cm⁻¹ (36% Cu, 36% Se, 15% Sn, 14% Zn); 12 from 162 to 228 cm⁻¹ (64% Se, 14% Cu, 11% Zn, 10% Sn). The gap between them is 8 cm⁻¹ wide, and the frequency of its upper edge is 1.05 times that of its lower edge.", "The mean frequency is 134 cm⁻¹. By element it is 115 for Cu, 132 for Zn, 128 for Sn and 146 for Se. At 298 K the root-mean-square displacement along one axis, averaged over all directions, is 0.142 Å for Cu, 0.125 Å for Zn, 0.107 Å for Sn and 0.110 Å for Se.", "The zero-point energy is 25.0 meV per atom, and the vibrational free energy, with it, is −42 meV per atom at 298 K, −196 at 600 K and −459 at 1000 K. At 298 K the entropy is 39.6 and the heat capacity at constant volume 23.9 J/(K·mol of atoms), which is 96% of 3R. These leave out anharmonicity, thermal expansion and any part of the electrons or spins.", "Along (ζ, 0, 0), ζ = 0: 0 (×3), 56 (×2), 60, 73, 82 (×2), 140, 147 (×2), 162, 165, 177, 177 (×2), 186 (×2), 191, 202 (×2), 204, 214; ζ = 1/4*: 30, 33, 53, 59, 63, 65, 67, 78, 81, 138, 138, 140, 164, 170, 171, 179, 182, 187, 188, 192, 196, 208, 210, 212; ζ = 1/2: 48, 50, 53, 54, 70, 74, 74, 77, 100, 122, 125, 141, 162, 166, 176, 180, 185, 187, 188, 191, 195, 204, 213, 217; ζ = 3/4*: 47, 50, 52, 57, 63, 65, 69, 74, 102, 109, 139, 149, 164, 170, 178, 181, 182, 183, 185, 188, 196, 204, 211, 221; ζ = 1: 46 (×2), 48, 53 (×2), 61, 69 (×2), 95, 104, 154 (×2), 166, 178, 178 (×2), 179, 180, 183 (×2), 195, 205 (×2), 228.", "Along (ζ, ζ, 0), ζ = 0: as above; ζ = 1/8*: 16, 23, 42, 56, 59, 65, 69, 79, 81, 140, 142, 143, 164, 168, 172, 177, 181, 184, 190, 191, 199, 202, 210, 212; ζ = 1/4: 30, 46, 55, 56, 59, 71, 73, 74, 82, 135, 136, 141, 165, 170, 172, 177, 183, 185, 190, 194, 196, 202, 209, 219; ζ = 3/8*: 41, 50, 50, 54, 56, 57, 63, 76, 104, 133, 133, 142, 167, 174, 176, 178, 181, 186, 186, 189, 199, 202, 204, 221; ζ = 1/2: 43, 44, 47, 48, 49, 51, 70, 74, 121, 125, 134, 142, 169, 178, 178, 179, 179, 183, 184, 185, 201, 202, 202, 220.", "Along (0, 0, ζ), ζ = 0: as above; ζ = 1/4*: 17 (×2), 27, 56 (×2), 58, 71, 80 (×2), 138, 148 (×2), 163, 166, 175, 177 (×2), 185 (×2), 190, 202 (×2), 205, 217; ζ = 1/2: 32 (×2), 52, 54, 55 (×2), 68, 76 (×2), 131, 151 (×2), 164, 170, 175, 178 (×2), 184 (×2), 188, 202, 203 (×2), 223; ζ = 3/4*: 42 (×2), 50, 54 (×2), 63, 71 (×2), 77, 118, 153 (×2), 166, 175, 177, 178 (×2), 183 (×2), 184, 198, 204 (×2), 227; ζ = 1: 46 (×2), 48, 53 (×2), 61, 69 (×2), 95, 104, 154 (×2), 166, 178, 178 (×2), 179, 180, 183 (×2), 195, 205 (×2), 228."], "on_the_method": {"caveats": ["This is the stannite ordering. Neutron studies find the kesterite ordering, with Cu and Zn partly mixed."]}}, "run_times": {"this_calculation": ["The learned potential PET-OMat, relaxation, and finite-displacement phonons in a supercell (256 atoms, 48 displacements): 37 s on 4 vCPUs (AMD EPYC).", "phonopy, phonon spectrum and thermal properties from given force constants (8 atoms): 1 s on 4 vCPUs (Intel Xeon).", "phonopy, phonon dispersion from given force constants (8 atoms): 1 s on 4 vCPUs (Intel Xeon).", "Together these used 2.6 vCPU-minutes."]}}